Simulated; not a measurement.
{"formula": "BaCaLa2Co", "space_group": "P4/mmm", "property": "Bader charges", "method": {"name": "r²SCAN, with Bader's analysis of an all-electron density by linearised augmented plane waves (LAPW), on the structure that was relaxed by PAW", "program": "The DFT code, after a first analysis in the DFT code", "known_error": "LAPW is used since a first analysis by PAW showed a very flat density between the atoms. There a small change of the density can create, remove or multiply the electrons outside the atoms, and the DFT code warns that even a small error or strain can change an atom's charge by over 1 e. We give no figure for LAPW's own error, and these values are for one functional, one volume and one k-mesh, and for its default basis. A larger basis can still change or remove a faint maximum."}, "notes": ["A Bader charge is not an oxidation state: in a salt it's usually smaller, and in an alloy it also counts how the atoms share the space.", "Our own script averages the atoms' charges, and gives any maximum of the density on a bond between two like atoms of a non-metal or metalloid to those atoms.", "Electrons between the atoms, as in an electride, count as an atom's unless the density has a maximum there."], "caution": "The crystal's structure or ground state is in some doubt; see the notes after the results.", "values": {"mean_charges_e": {"Ba": 0.52, "Ca": 1.13, "La": 0.29, "Co": -2.11}, "mean_basin_volumes_Å3": {"Ba": 41.2, "Ca": 19.9, "La": 41.3, "Co": 37.3}, "electrons_outside_the_atoms_per_formula_unit": 0.12}, "structure": {"cell": {"a": 5.521, "c": 6.019}, "sites": [["Ba", "1a", 0, 0, 0], ["Ca", "1c", 0.5, 0.5, 0], ["La", "2e", 0, 0.5, 0.5], ["Co", "1d", 0.5, 0.5, 0.5]], "relaxed_in": "r²SCAN", "starting_structure": "a calculated one from the Alexandria database"}, "ground_state": {"method": "r²SCAN", "program": "dft", "energy_above_hull_meV_per_atom": null, "magnetic_order": "antiferromagnetic", "kind_of_order_is_decided_in_this_method": false}, "notes_on_the_results": {"notes": ["The density has maxima away from the nuclei, whose 0.12 electrons per formula unit belong to no atom.", "Those maxima are faint: on the way to a nearby nucleus the density falls by at most 0.046%. The charges of a formula unit's atoms add up to the electrons outside the atoms, and so depend on them too.", "A run by PAW on the same build, with a cutoff of 700 eV, has 0.13 electrons per formula unit outside the atoms, and the same charges within 0.01 e.", "The LAPW run was spin-polarised, and its cell of 10 atoms ended with an absolute magnetisation of 3.88 μB, for the first analysis's 3.60.", "The remaining notes are on the crystal's structure and ground state.", "The magnetic order is undecided, since the lowest states are too close to rank with confidence. Only some starts reach its moments, and DFT often gives such a metal moments that the real one lacks, so this one's may not be real."]}, "run_times": {"this_property": ["r²SCAN single point with Bader charges, 2 runs (10 atoms, 250 k-points, spin-polarised): 38 to 44 s each on 16 vCPUs (AMD EPYC).", "r²SCAN all-electron LAPW single point with Bader charges (10 atoms, 250 k-points, spin-polarised): 9.2 min on 4 vCPUs (Intel Xeon).", "r²SCAN single point with Bader charges (10 atoms, 250 k-points, spin-polarised, 700 eV cutoff): 3.3 min on 4 vCPUs (Intel Xeon).", "Together these used 72 vCPU-minutes."]}}